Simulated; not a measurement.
{"material": "amorphous SiO₂/largely crystalline HfO₂ with an oxide layer of 75% V and 25% Nb", "family": "dipole layers between amorphous silica and largely crystalline hafnia", "design": {"dopant": "V", "codopant": "Nb", "share": 25}, "added_cations_1e14_per_cm2": {"Nb": 1.81, "V": 5.44}, "method": "Learned potentials made this structure. NEP89 quenched the two films, and PET-MAD relaxed them, and then, with every mass set to 25 u, melted the middle of the stack at 5000 K, held it at 3200 K for 4.5 ps, cooled it to 1400 K in 9 ps and then to 100 K, and relaxed it. r²SCAN at 500 eV (PAW, Γ point, dipole correction) then relaxed it for up to 12 steps, towards 0.12 eV/Å. Atoms tagged 0 stayed where the potentials put them, and those tagged 2 moved as one body. The undoped stacks' and crystalline oxides' values were calculated beforehand in the DFT code, with the same PAW files. A threshold shift is the vacuum step of a blank, which is the same stack with a layer of HfO₂, less this stack's.", "check_against_measurements": "This method missed its check: for six elements, differences between mean shifts were 0.32 V off, where 0.25 was allowed and predicting no change gives 0.44. That supports a large change's direction, and not its size. The other quantities are unchecked. No measured shift was compared for Nb. No measured shift was compared for V.", "limits": "There is no silicon channel, gate metal or fixed charge, and the layer was put at the interface by hand. The potentials have no explicit long-range electrostatics. PET-MAD's energies favour large dipoles more than r²SCAN's do, so it probably exaggerates differences between layers. The slab's free faces can set its gap. The melt's height is fixed by an assumed volume for each oxide, which the added thickness mostly repeats.", "note": "This is one small glass. Its step scatters from glass to glass by 0.6 to 1.2 V, depending on the layer, so only the mean of many is a prediction. A state's shares are as the DFT code divides it among the atoms, and another division would give other shares.", "zero_of_the_shifts": "The blank only adds HfO₂ to HfO₂, which should shift nothing, yet its vacuum step lies 0.26 ± 0.05 V from that of the stack with no layer, for an unknown cause. So the zero of these shifts is unsure by about that much, and those from the blank were mostly more negative than the measured ones.", "threshold_shift_of_all_cells_V": {"mean": -0.271, "standard_error": 0.072, "cells": 125, "mean_from_the_stack_with_no_layer": -0.012}, "left_out_of_the_mean_because": "the gap was under 0.2 eV", "r2SCAN": {"vacuum_step_hafnia_less_silica_eV": 0.988, "slab_gap_eV": 0.131, "highest_filled_state_shares": {"O": 0.94, "Si": 0.0, "Hf": 0.06, "V": 0.0, "Nb": 0.0}, "lowest_empty_state_shares": {"O": 0.28, "Si": 0.02, "Hf": 0.0, "V": 0.7, "Nb": 0.0}, "threshold_shift_V": -2.327, "largest_force_left_eV_per_angstrom": 0.086, "dopants": {"Nb": {"effective_coordination_number": 4.49, "oxygen_bond_angstrom": 1.912, "share_of_its_oxygens_on_Si": 0.18, "share_of_its_oxygens_on_Hf": 0.64}, "V": {"effective_coordination_number": 3.5, "oxygen_bond_angstrom": 1.709, "share_of_its_oxygens_on_Si": 0.14, "share_of_its_oxygens_on_Hf": 0.68}}, "Si_O_Si_bridges": 44, "oxygens_on_one_Si": 8, "O_O_bonds": 0}, "structure_from_the_learned_potentials": {"cell_angstrom": [10.5, 10.5, 30.0], "elements": "O Si O O O O Si O O O Si O O O Si O O Si O Si O Si O O O Si O Si Si O Si Si O O O O Si O O O O O Si O O O O O Si Si Si Si O O O O O O O O Si O O Si Si Si O O Si O Si O Hf O O O Hf Hf Hf O O O Hf Hf O O O Hf Hf O O Hf O O O O Hf O O Hf Hf Hf O O O O O O Hf O Hf O O O O O Hf O Hf Hf O Hf O Hf O O O O O O Hf O Hf O O O O O Hf Hf O O O O O O O V O O V O O O O O O Nb O O O O O O Nb V V O V V O O", "tags": "1010111101100101101110101000101111011100001000010010101001000001011011002222222111221221121211111221122211222111212121212121212122112212121112111111111111111111111111111111", "positions_angstrom": [[5.801, 1.177, 12.549], [9.276, 6.598, 8.759], [1.474, 0.018, 10.584], [2.996, 5.014, 5.042], [7.413, 2.599, 10.947], [7.707, 8.032, 11.383], [10.487, 5.224, 12.71], [0.112, 1.101, 12.594], [1.563, 6.036, 6.773], [8.631, 6.062, 10.118], [0.453, 1.356, 11.062], [9.256, 2.443, 7.327], [2.486, 1.594, 8.767], [9.506, 0.408, 14.841], [8.118, 1.306, 7.216], [9.679, 1.484, 10.092], [2.326, 7.716, 11.13], [5.619, 5.34, 8.313], [3.919, 0.928, 10.877], [2.93, 0.434, 9.752], [10.328, 4.515, 14.129], [3.418, 9.474, 7.296], [4.067, 5.948, 11.973], [8.483, 7.932, 8.241], [5.509, 9.355, 11.494], [4.455, 5.193, 5.745], [5.246, 6.572, 5.383], [1.819, 4.564, 6.11], [7.103, 9.401, 11.849], [4.248, 5.209, 7.403], [4.693, 0.13, 12.036], [1.025, 3.954, 10.175], [1.658, 0.472, 14.817], [10.39, 4.391, 11.284], [0.328, 7.123, 8.706], [6.794, 5.743, 12.052], [0.324, 0.189, 13.95], [2.199, 5.084, 10.271], [0.644, 3.569, 8.614], [4.739, 2.2, 7.459], [10.146, 8.079, 6.332], [4.772, 8.794, 6.721], [8.118, 6.526, 11.571], [6.522, 4.073, 7.794], [7.016, 1.912, 6.182], [3.622, 9.763, 8.899], [6.17, 6.789, 7.841], [7.8, 0.001, 10.906], [5.922, 2.996, 6.703], [5.887, 7.631, 6.468], [8.027, 1.357, 10.111], [8.675, 8.676, 6.815], [3.693, 8.737, 15.813], [8.685, 10.321, 6.864], [1.493, 2.553, 10.873], [0.257, 4.085, 6.007], [2.465, 3.141, 6.631], [9.308, 6.336, 12.635], [2.119, 8.528, 7.15], [7.323, 1.287, 8.63], [10.026, 3.853, 7.46], [3.101, 0.407, 6.563], [5.366, 3.873, 5.443], [5.401, 5.165, 11.496], [0.922, 7.451, 7.212], [6.556, 2.612, 12.338], [5.362, 3.679, 12.125], [9.201, 5.213, 7.86], [2.545, 6.116, 11.494], [5.383, 5.231, 9.883], [3.167, 1.871, 7.311], [7.318, 8.254, 5.978], [9.688, 2.432, 23.428], [8.333, 9.435, 24.889], [3.083, 5.931, 24.898], [8.333, 5.931, 24.89], [9.701, 5.93, 23.421], [7.032, 4.179, 24.527], [9.701, 9.432, 23.42], [1.775, 9.056, 21.061], [7.052, 8.381, 16.115], [1.566, 8.659, 17.582], [1.786, 7.681, 24.528], [7.038, 7.682, 24.52], [8.924, 4.208, 19.1], [8.275, 0.695, 22.938], [5.883, 2.433, 24.956], [4.995, 2.158, 16.85], [8.528, 7.776, 20.568], [3.025, 4.174, 22.947], [0.9, 1.693, 17.437], [1.778, 0.683, 24.535], [8.748, 1.486, 18.82], [4.59, 9.673, 21.357], [7.705, 5.381, 15.755], [1.451, 3.411, 19.647], [9.663, 4.779, 15.97], [0.631, 2.432, 24.958], [5.554, 4.179, 23.143], [3.579, 9.105, 17.964], [10.178, 4.326, 20.54], [4.449, 5.932, 23.426], [0.305, 4.179, 23.145], [5.893, 5.937, 24.948], [7.457, 0.589, 16.54], [7.585, 9.693, 19.983], [3.037, 7.684, 22.944], [5.553, 0.686, 23.144], [4.437, 2.433, 23.435], [3.448, 0.044, 19.296], [2.308, 0.412, 20.887], [9.41, 6.026, 21.29], [5.894, 9.43, 24.95], [9.174, 2.914, 16.259], [5.564, 7.683, 23.132], [3.653, 7.488, 19.284], [7.032, 0.684, 24.527], [3.434, 2.508, 21.116], [4.448, 9.433, 23.428], [7.284, 0.756, 14.568], [3.074, 2.434, 24.916], [2.489, 7.297, 20.944], [8.276, 4.172, 22.939], [5.745, 0.054, 20.009], [0.642, 5.935, 24.952], [0.536, 0.774, 20.247], [3.082, 9.434, 24.9], [7.918, 7.614, 18.435], [0.305, 0.686, 23.144], [3.024, 0.695, 22.949], [9.431, 1.117, 17.0], [10.331, 7.586, 19.35], [1.78, 4.179, 24.534], [8.325, 2.433, 24.907], [7.476, 2.555, 13.655], [0.316, 7.682, 23.135], [5.584, 5.986, 17.715], [8.288, 7.684, 22.934], [9.027, 0.658, 20.713], [7.299, 2.932, 19.331], [9.569, 9.312, 21.373], [0.641, 9.429, 24.951], [4.094, 5.864, 21.307], [5.62, 1.67, 18.66], [6.269, 4.516, 20.051], [10.231, 8.483, 10.876], [5.651, 9.346, 18.215], [6.261, 4.891, 16.521], [3.616, 0.55, 16.87], [1.476, 5.901, 12.683], [1.08, 8.873, 11.55], [0.702, 9.223, 13.221], [6.667, 3.453, 17.396], [9.563, 2.605, 21.332], [3.26, 3.071, 17.245], [3.767, 4.488, 19.365], [10.176, 6.751, 16.683], [3.496, 10.376, 15.114], [3.677, 10.172, 13.167], [7.369, 9.675, 13.406], [5.145, 4.078, 15.586], [5.228, 1.002, 15.089], [1.554, 5.477, 20.913], [9.373, 9.477, 17.412], [5.354, 6.051, 19.691], [7.4, 8.955, 17.543], [2.95, 4.134, 20.734], [6.988, 1.575, 20.762], [1.676, 3.115, 17.862], [10.465, 8.063, 17.734], [6.511, 7.171, 20.499], [0.882, 4.361, 17.081]]}, "structure_after_r2SCAN": {"cell_angstrom": [10.5, 10.5, 30.0], "elements": "O Si O O O O Si O O O Si O O O Si O O Si O Si O Si O O O Si O Si Si O Si Si O O O O Si O O O O O Si O O O O O Si Si Si Si O O O O O O O O Si O O Si Si Si O O Si O Si O Hf O O O Hf Hf Hf O O O Hf Hf O O O Hf Hf O O Hf O O O O Hf O O Hf Hf Hf O O O O O O Hf O Hf O O O O O Hf O Hf Hf O Hf O Hf O O O O O O Hf O Hf O O O O O Hf Hf O O O O O O O V O O V O O O O O O Nb O O O O O O Nb V V O V V O O", "tags": "1010111101100101101110101000101111011100001000010010101001000001011011002222222111221221121211111221122211222111212121212121212122112212121112111111111111111111111111111111", "positions_angstrom": [[5.698, 1.116, 12.583], [9.276, 6.598, 8.759], [1.445, -0.044, 10.559], [2.996, 5.014, 5.042], [7.377, 2.496, 11.006], [7.626, 7.962, 11.43], [10.434, 5.112, 12.753], [0.052, 0.944, 12.581], [1.563, 6.036, 6.773], [8.633, 6.071, 10.112], [0.405, 1.263, 11.067], [9.256, 2.443, 7.327], [2.486, 1.594, 8.767], [9.39, 0.288, 14.852], [8.118, 1.306, 7.216], [9.632, 1.387, 10.092], [2.19, 7.597, 11.229], [5.619, 5.34, 8.313], [3.864, 0.892, 10.902], [2.895, 0.417, 9.76], [10.155, 4.376, 14.128], [3.418, 9.474, 7.296], [4.058, 5.9, 11.98], [8.483, 7.932, 8.241], [5.419, 9.303, 11.507], [4.455, 5.193, 5.745], [5.246, 6.572, 5.383], [1.819, 4.564, 6.11], [7.009, 9.34, 11.867], [4.248, 5.209, 7.403], [4.591, 0.063, 12.083], [0.981, 3.898, 10.206], [1.551, 0.376, 14.826], [10.328, 4.321, 11.289], [0.328, 7.123, 8.706], [6.816, 5.631, 12.03], [0.216, 0.081, 13.99], [2.168, 5.01, 10.323], [0.644, 3.569, 8.614], [4.739, 2.2, 7.459], [10.146, 8.079, 6.332], [4.772, 8.794, 6.721], [8.113, 6.48, 11.586], [6.522, 4.073, 7.794], [7.016, 1.912, 6.182], [3.622, 9.763, 8.899], [6.17, 6.789, 7.841], [7.707, -0.102, 10.864], [5.922, 2.996, 6.703], [5.887, 7.631, 6.468], [7.981, 1.28, 10.14], [8.675, 8.676, 6.815], [3.556, 8.584, 15.813], [8.685, 10.321, 6.864], [1.426, 2.479, 10.881], [0.257, 4.085, 6.007], [2.465, 3.141, 6.631], [9.336, 6.307, 12.612], [2.119, 8.528, 7.15], [7.323, 1.287, 8.63], [10.026, 3.853, 7.46], [3.101, 0.407, 6.563], [5.366, 3.873, 5.443], [5.391, 5.108, 11.497], [0.922, 7.451, 7.212], [6.482, 2.529, 12.382], [5.315, 3.615, 12.093], [9.201, 5.213, 7.86], [2.506, 6.011, 11.583], [5.372, 5.223, 9.877], [3.167, 1.871, 7.311], [7.318, 8.254, 5.978], [9.506, 2.256, 23.506], [8.151, 9.26, 24.967], [2.9, 5.756, 24.977], [8.15, 5.755, 24.968], [9.518, 5.754, 23.5], [6.849, 4.003, 24.606], [9.518, 9.257, 23.498], [1.604, 8.886, 21.158], [6.932, 8.26, 16.167], [1.407, 8.429, 17.606], [1.604, 7.505, 24.607], [6.855, 7.506, 24.598], [8.765, 4.022, 19.187], [8.092, 0.52, 23.016], [5.701, 2.258, 25.035], [4.844, 2.005, 16.915], [8.361, 7.585, 20.654], [2.842, 3.998, 23.026], [0.759, 1.503, 17.503], [1.596, 0.508, 24.614], [8.578, 1.328, 18.885], [4.41, 9.529, 21.406], [7.55, 5.191, 15.837], [1.255, 3.266, 19.681], [9.511, 4.594, 16.007], [0.448, 2.256, 25.036], [5.371, 4.003, 23.222], [3.409, 8.904, 18.012], [10.008, 4.141, 20.634], [4.266, 5.756, 23.504], [0.122, 4.003, 23.224], [5.71, 5.761, 25.026], [7.324, 0.467, 16.582], [7.437, 9.525, 19.953], [2.854, 7.508, 23.022], [5.37, 0.51, 23.222], [4.254, 2.257, 23.513], [3.254, -0.158, 19.318], [2.155, 0.235, 20.951], [9.241, 5.862, 21.35], [5.711, 9.254, 25.028], [9.033, 2.732, 16.299], [5.381, 7.507, 23.21], [3.477, 7.316, 19.347], [6.849, 0.509, 24.605], [3.198, 2.336, 21.15], [4.265, 9.258, 23.506], [7.184, 0.671, 14.638], [2.892, 2.259, 24.995], [2.313, 7.139, 21.031], [8.093, 3.997, 23.018], [5.585, -0.132, 20.048], [0.459, 5.759, 25.031], [0.377, 0.587, 20.305], [2.9, 9.259, 24.978], [7.769, 7.404, 18.475], [0.122, 0.51, 23.223], [2.841, 0.52, 23.027], [9.289, 0.951, 17.113], [10.168, 7.423, 19.403], [1.597, 4.003, 24.613], [8.142, 2.258, 24.986], [7.374, 2.486, 13.712], [0.133, 7.506, 23.213], [5.411, 5.819, 17.773], [8.105, 7.508, 23.013], [8.878, 0.478, 20.781], [7.123, 2.767, 19.436], [9.367, 9.126, 21.442], [0.458, 9.253, 25.029], [3.926, 5.703, 21.383], [5.468, 1.483, 18.709], [6.093, 4.368, 20.115], [10.178, 8.505, 10.888], [5.477, 9.137, 18.25], [6.092, 4.724, 16.592], [3.469, 0.394, 16.9], [1.471, 5.682, 12.771], [1.021, 8.835, 11.618], [0.581, 9.084, 13.275], [6.496, 3.308, 17.493], [9.38, 2.418, 21.399], [3.121, 2.895, 17.383], [3.594, 4.335, 19.449], [9.996, 6.545, 16.741], [3.385, 10.237, 15.161], [3.541, 10.074, 13.162], [7.276, 9.631, 13.412], [4.99, 3.881, 15.648], [5.117, 0.853, 15.126], [1.389, 5.307, 20.983], [9.235, 9.304, 17.464], [5.167, 5.9, 19.759], [7.244, 8.768, 17.637], [2.79, 3.992, 20.832], [6.801, 1.381, 20.827], [1.51, 2.946, 17.931], [10.298, 7.87, 17.784], [6.329, 7.029, 20.548], [0.734, 4.164, 17.077]]}, "run_times": ["melt and quench of 2 cells with the learned potential PET-MAD, 64 runs (172 atoms): 3,737 to 7,446 s each on 4 vCPUs (AMD EPYC, Intel Xeon).", "r²SCAN relaxation, 128 runs (172 atoms): 113 to 1,363 s each on 16 vCPUs (AMD EPYC, Intel Xeon).", "HSE06 single point, 4 runs (172 atoms): 660 to 1,230 s each on 16 vCPUs (AMD EPYC, Intel Xeon)."]}